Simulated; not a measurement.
{"formula": "Rb3InBr4", "space_group": "I4/mmm", "property": "orbital make-up of the electronic states", "method": {"name": "r²SCAN+rVV10, with Löwdin's projections of the states", "program": "our DFT code", "known_error": "In our tests on 61 crystals, our DFT code and VASP agreed within 0.05 eV on a centre and 1 point on a share nine times in ten, but another choice of orbitals often changes a share by 10 to 60% of itself, and typically moves a centre by 0.1 eV, or by 0.3 for an early metal's d and 0.7 for a metal's p."}, "notes": ["Our DFT code projects the states on free atoms' orbitals, made orthogonal by Löwdin's method, and our own script averages over energy, so counts and shares are approximate.", "A shell's centre is the mean energy of the middle 80% of its filled states, over all its element's atoms, and its marks are the means around their 10% and 90% points. Its count includes its share of the bonds, so a formally empty shell has one too.", "Energies are from the valence-band top, and states are counted down to −17 eV. A shell may have gaps between its marks, so its centre is a mean and needn't be a level. Weight in a distant band can pull a mark far out, and the centre too.", "The shares of the highest filled and the lowest empty state are means over any states that are degenerate with them. Those within 0.3 eV can differ, since a flatter band nearby can outweigh that state.", "The rest of the states lies in shells that aren't named, such as most elements' outer s, or in no orbital, as between the atoms. Most metals' empty p shells aren't projected on, so their neighbours' counts and shares take in part of that weight.", "These states are calculated without spin–orbit coupling, which would split Br 4p, In 5p and Rb 4p.", "The remaining notes are on the crystal's structure and ground state.", "The gap of a halide in r²SCAN+rVV10 is typically 25 to 35% too narrow, by our tests."], "structure": {"cell": {"a": 6.769, "c": 13.536}, "sites": [["Rb", "2a", 0, 0, 0], ["Rb", "4d", 0, 0.5, 0.25], ["In", "2b", 0, 0, 0.5], ["Br", "4c", 0, 0.5, 0], ["Br", "4e", 0, 0, 0.2555]], "relaxed_in": "r²SCAN+rVV10", "starting_structure": "a calculated one from the Alexandria database"}, "values": {"filled_shells": {"Rb 4p": {"electrons_per_atom": 6.0, "centre_eV": -10.44, "lower_mark_eV": -10.5, "upper_mark_eV": -10.4}, "In 5s": {"electrons_per_atom": 1.9, "centre_eV": -2.79, "lower_mark_eV": -4.5, "upper_mark_eV": -0.4}, "In 5p": {"electrons_per_atom": 0.8, "centre_eV": null, "lower_mark_eV": null, "upper_mark_eV": -1.9}, "Br 4p": {"electrons_per_atom": 5.7, "centre_eV": -2.27, "lower_mark_eV": -2.9, "upper_mark_eV": -1.8}}, "shares_within_0.3_eV_of_the_valence_band_top_percent": {"Br 4p": 51, "In 5s": 45, "In 5p": 2, "the rest": 2}, "shares_within_0.3_eV_of_the_conduction_band_bottom_percent": {"In 5p": 85, "Br 4p": 4, "the rest": 11}, "shares_of_the_highest_filled_state_percent": {"Br 4p": 53, "In 5s": 46, "the rest": 1}, "shares_of_the_lowest_empty_state_percent": {"In 5p": 90, "Br 4p": 1, "the rest": 9}}, "ground_state": {"method": "r²SCAN+rVV10", "program": "our DFT code", "energy_above_hull_meV_per_atom": 28, "magnetic_order": "none"}, "notes_on_the_results": {"notes": ["Part of In 5p lies far down, among the s bands, which pull its lower mark down to −14.5 eV, and can pull its centre too, which comes out at −3.98 eV, so neither is given as a value.", "The highest energy at which Rb 4p holds most of the states is −10.30 eV, and the next band begins 5.65 eV above that."]}, "run_times": {"this_property": ["Our DFT code, r²SCAN+rVV10 single point with density of states (8 atoms, 4×4×4 k-mesh, 9×9×9 k-mesh for the density of states): 11 s on 16 vCPUs (Intel Xeon)."]}}